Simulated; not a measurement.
{"formula": "SrCaCu2O4", "space_group": "I4/mmm", "property": "relaxed structure and formation energy", "method": {"name": "r²SCAN+U (U = 3 eV on Cu)", "program": "dft", "known_error": "On oxides, oxysalts and halides of mono- and divalent Cu in our tests, each left out of the fit of its elements' energies, it missed measured formation enthalpies by 0.02 eV per atom on average. Its competing phases and elements may have used one too. Put on one zero, their energies agreed within 0.13 meV per atom in nine of ten, but about one magnetic run in fifty ended in another state."}, "notes": ["A learned potential took the relaxation's first steps, and DFT finished it. No distortion of lower symmetry was looked for, except any that an order of spins or orbitals brings, so the crystal may be unstable against one.", "The hull is built from a list of measured and predicted phases of these elements, in the same method. Most of those were relaxed by a learned potential and then loosely by DFT, which in a few left the potential's cell as it was.", "The energies of the metals with a U, and of O₂, F₂ and Cl₂, each have a shift that is fitted to measured formation enthalpies.", "The formation energy is relative to fcc Sr (ferromagnetic in r²SCAN, unlike the real metal; the moments lower it by about 8 meV per atom), fcc Ca, Cu's fitted energy and O₂'s fitted energy.", "The relaxed crystal is itself among the listed phases, one from the Materials Project.", "In our tests on ten oxides and oxychlorides of divalent Cu, the gap in r²SCAN with a U missed measured ones by 0.4 eV on average, and was from 1.0 too narrow to 0.4 too wide.", "r²SCAN+U can choose the wrong magnetic order, or give one to a crystal that really has none."], "caution": "Some of these results are doubtful; see the notes after them.", "values": {"formation_energy_eV_per_atom": -1.999, "energy_above_hull_meV_per_atom": 29, "band_gap_eV": 0.75, "gap_is_direct": false, "least_direct_gap_eV": 1.41, "density_g_per_cm3": 5.3, "volume_Å3_per_atom": 12.49, "magnetic_order": "antiferromagnetic", "kind_of_order_is_decided_in_this_method": true, "net_moment_μB_per_formula_unit": 0.0, "dimensions_of_bonding": 3, "is_polar": false, "nearest_neighbours_Å": {"Cu–O": 1.94, "Ca–O": 2.55, "Sr–O": 2.55}, "neighbours": {"Sr": "8 O at 2.55 Å [SrO₈ cube]", "Ca": "8 O at 2.55 Å [CaO₈ cube]", "Cu": "4 O at 1.94 Å [CuO₄ square]", "O": "2 Cu at 1.94 Å (180° apart), 2 Sr at 2.55 Å and 2 Ca at 2.55 Å"}, "shortest_distances_of_other_pairs_Å": {"Sr–Cu": 3.21, "Ca–Cu": 3.21, "Sr–Ca": 3.3, "Cu–Cu": 3.3}, "lowest_mixture_of_other_formulas": [{"formula": "SrCuO2", "space_group": "Cmcm", "share_of_atoms": 0.5, "formation_energy_eV_per_atom": -1.993, "structure_is_from": "the Materials Project"}, {"formula": "Ca2CuO3", "space_group": "Immm", "share_of_atoms": 0.3, "formation_energy_eV_per_atom": -2.476, "structure_is_from": "the Materials Project"}, {"formula": "CaCu3O4", "space_group": "Pm-3n", "share_of_atoms": 0.2, "formation_energy_eV_per_atom": -1.446, "structure_is_from": "the Materials Project"}], "energy_above_that_mixture_meV_per_atom": 29}, "structure": {"cell": {"a": 5.501, "c": 6.604}, "sites": [["Sr", "2a", 0, 0, 0], ["Ca", "2b", 0, 0, 0.5], ["Cu", "4d", 0, 0.5, 0.25], ["O", "8f", 0.25, 0.25, 0.25]], "relaxed_in": "r²SCAN+U (U = 3 eV on Cu)", "before_relaxation": {"source": "a calculated one from the Alexandria database", "space_group": "I4/mmm", "cell": {"a": 5.539, "c": 6.705}, "sites": [["Sr", "2a", 0, 0, 0], ["Ca", "2b", 0, 0, 0.5], ["Cu", "4d", 0, 0.5, 0.25], ["O", "8f", 0.25, 0.25, 0.25]]}}, "notes_on_the_results": {"notes": ["Another structure of this formula, one from the Materials Project in space group Amm2, lies 3 meV per atom below the crystal, which counts as a tie, and its volume is about 7% larger.", "In rougher runs, whose k-points may differ, another magnetic order has nearly the lowest one's energy, and a gap in r²SCAN+U that is about 0.4 eV narrower.", "Occupations of the d shells' natural orbitals, out of 1 for each spin, with U = 3 eV on Cu: Cu, majority 1.00 × 3, 0.97 × 2 and minority 1.00 × 3, 0.97, 0.47.", "The electrons with a U may settle in several states, and this is the lowest that a search found in this cell.", "The band gap is indirect, from the zone-boundary point k = (0.5, 0, 0.5) to the zone-boundary point k = (0.5, 0.5, 0.5). The least direct gap lies at the zone-boundary point k = (0.5, 0.5, 0). Here k is in the reciprocal axes of the conventional cell."]}, "run_times": {"relaxation_and_ground_state": ["The learned potential PET-MAD, first guess at the structure, which DFT may not use (8 atoms): 13 s on 4 vCPUs (AMD EPYC).", "r²SCAN+U single point, 17 runs: from 6 s (8 atoms, 7×7×7 k-mesh, light settings) to 74 s (8 atoms, 10×10×10 k-mesh, spin-polarised) on 4 vCPUs (AMD EPYC), summing to 5.0 min.", "r²SCAN+U single point, 3 runs (spin-polarised, light settings): from 12 s to 18 s (both of those: 16 atoms, 180 k-points) on 16 vCPUs (AMD EPYC), summing to 44 s.", "r²SCAN+U search for the lowest filling of the orbitals, 2 runs (8 atoms, 3×3×3 k-mesh, spin-polarised, light settings): 9 to 24 s each on 4 vCPUs (AMD EPYC).", "r²SCAN+U relaxation, 2 runs (8 atoms, spin-polarised): 12 s (384 k-points, 5 steps) and 26 s (10×10×10 k-mesh, 4 steps) on 16 vCPUs (AMD EPYC).", "r²SCAN+U single point with band energies (8 atoms, 384 k-points, bands at 116 k-points, spin-polarised): 15 s on 16 vCPUs (AMD EPYC).", "r²SCAN+U single point with band energies (8 atoms, 384 k-points, bands at 41 k-points, spin-polarised): 24 s on 4 vCPUs (AMD EPYC).", "Together these used 51 vCPU-minutes."]}}